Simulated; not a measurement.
{"formula": "ZnWO4", "space_group": "P2/c", "property": "large polarons", "method": {"name": "r²SCAN, by Fröhlich's model and Feynman's solution of it, from the band masses, the Born charges and the vibrations at Γ", "program": "dft", "known_error": "In our tests on six simple semiconductors and halides, the electrons' coupling lay within 20% of the value that follows from measurements in five (listed by Devreese, arXiv:cond-mat/0004497) and was half of it in CuCl (whose measured phonon we took from memory), and holes, edges of d or f bands and compounds of Pb, Bi or Po weren't tested."}, "notes": ["Spin–orbit coupling is left out. Where the edge is made of the p, d or f levels of W, it can change a mass severalfold, and the other values change with the mass.", "Masses are in electron masses, at the polar phonons' energy from each band edge, and α is the Fröhlich coupling. The model leaves out short-range forces, which can trap a carrier whatever its α.", "Here k is in the reciprocal vectors of the cell that is given.", "The remaining notes are on the crystal's structure and ground state.", "In a wide-gap oxide of Ti, V, Nb, Ta, Mo or W, the gap in r²SCAN is typically 0 to 15% below the measured edge of absorption, by our tests."], "caution": "The crystal's structure or ground state is in some doubt; see the notes after the results.", "structure": {"cell": {"a": 4.675, "b": 5.725, "c": 4.912, "beta": 90.57}, "sites": [["Zn", "2e", 0, 0.1797, 0.25], ["W", "2f", 0.5, 0.683, 0.25], ["O", "4g", 0.2438, 0.124, 0.5969], ["O", "4g", 0.2832, 0.394, 0.0635]], "relaxed_in": "r²SCAN", "starting_structure": "a measured one from the Crystallography Open Database"}, "values": {"electron_frohlich_coupling": 2.65, "electron_polaron_binding_meV": 184, "electron_polaron_mass_m_e": 2.5, "hole_frohlich_coupling": null, "hole_polaron_binding_meV": null, "hole_polaron_mass_m_e": null, "mean_longitudinal_polar_phonon_meV": 67}, "ground_state": {"method": "r²SCAN", "program": "dft", "energy_above_hull_meV_per_atom": 0, "magnetic_order": "none"}, "notes_on_the_results": {"notes": ["ε∞ is 4.90 and ε₀ is 17.8, and 1/ε∞ − 1/ε₀, as a mean over directions, is 0.147. The longitudinal polar modes that screen most lie between 32 and 110 meV. One mean stands for them only roughly.", "Electrons, at the zone-boundary point k = (0, 0.5, 0): the conductivity mass is 1.4, and α uses ⟨√m⟩² = 1.5. Summed over the polar modes, α is 2.65, and with a mean phonon of 67 meV the length √(ħ/2mω) is 6.2 Å. The polaron is bound by 184 meV, and its mass is 2.5.", "Holes, at a point near k = (0.01, 0.17, 0.28): the conductivity mass is 1.9, and α uses ⟨√m⟩² = 2.1. Summed over the polar modes, α is 3.15, and with a mean phonon of 66 meV the length √(ħ/2mω) is 5.2 Å. The polaron is bound by 218 meV, and its mass is 4.0. By direction and band, the masses run from about 1.3 to 4.2 or more, so one mass stands for them only roughly. So heavy a carrier, with so short a length, may really be a small polaron, which this model doesn't describe. None of these numbers for the holes counts as a value, since in r²SCAN another valley, or a flat stretch of the band, lies within 0.05 eV of their edge, and the model leaves that out.", "The remaining notes are on the crystal's structure and ground state.", "Learned potentials relaxed some other structures of this formula and put them higher, and DFT didn't calculate them, so one may still be lower."]}, "run_times": {"this_property": ["r²SCAN DFPT Γ-point phonons, permittivity and Born charges with their ground state (12 atoms, 72 k-points, 288-point k-mesh for the field's response in a reduced basis): 5.0 min on 16 vCPUs (Intel Xeon).", "r²SCAN single point with band energies, 5 runs (12 atoms, 72 k-points): from 8 s to 22 s (both of those: bands at 35 k-points) on 4 vCPUs, summing to 61 s.", "r²SCAN single point with band energies (12 atoms, 72 k-points, bands at 393 k-points): 11 s on 16 vCPUs (AMD EPYC).", "Together these used 86 vCPU-minutes."]}}